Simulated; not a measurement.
{"formula": "LiAgBr2", "space_group": "P-4m2", "property": "refractive index and optical absorption", "method": {"name": "r²SCAN+rVV10 by independent particles, moved to HSE06's gap, without excitons, local fields, phonons or spin–orbit coupling", "program": "dft", "known_error": "In our tests on 54 crystals with direct gaps over 1.2 eV, it missed the refractive index measured below the gap by 3% on average, while Abbe numbers were about a quarter too high, and absorption near the edge was often only half the measured."}, "notes": ["The onsets share the error of HSE06's gap. In our tests on 80 compounds of Cu or Ag, HSE06 missed the measured gap by 0.35 eV on average, and was usually too narrow.", "The remaining notes are on the crystal's structure and ground state.", "r²SCAN+rVV10 puts Cu's and Ag's filled d levels too high, so such a compound's gap is typically 1 to 2 eV too narrow, and can close."], "caution": "Some of these results are doubtful; see the notes after them.", "values": {"refractive_index_at_long_wavelengths": 1.82, "electronic_permittivity": 3.3, "refractive_index_at_589_nm": 1.86, "refractive_index_at_589_nm_by_polarisation": {"across c": 1.85, "along c": 1.87}, "birefringence_at_long_wavelengths": 0.013, "birefringence_at_589_nm": 0.013, "abbe_number": 27, "onset_of_direct_absorption_at_1_per_μm_eV": 3.72, "onset_above_band_gap_eV": 0.04, "onset_of_direct_absorption_at_10_per_μm_eV": 5.21, "direct_absorption_at_589_nm_per_μm": 0, "efficiency_of_an_ideal_solar_cell_0.5_μm_thick_by_direct_absorption_percent": 0.5}, "structure": {"cell": {"a": 4.237, "c": 5.995}, "sites": [["Li", "1a", 0, 0, 0], ["Ag", "1c", 0.5, 0.5, 0.5], ["Br", "2g", 0, 0.5, 0.2254]], "relaxed_in": "r²SCAN+rVV10", "starting_structure": "a calculated one from the Open Quantum Materials Database"}, "ground_state": {"method": "r²SCAN+rVV10", "program": "dft", "energy_above_hull_meV_per_atom": 48, "magnetic_order": "none"}, "notes_on_the_results": {"notes": ["Every transition is moved up by 0.92 eV, which makes the least direct gap 3.68 eV, as in HSE06. That is also its band gap.", "The transition across r²SCAN+rVV10's least direct gap, at Γ, is allowed: its Kane energy 2|p|²/m is 2.50 eV, as a mean over polarisations (3.7 across c and 0.00 along c). That is summed over the 2 transitions within about 0.03 eV of the lowest.", "Some polarisation reaches 1 per μm at 3.70 eV, and at 3.99 eV all of them do, a spread of 0.29 eV. By axis, it is first reached at 3.70 eV across c and 3.99 eV along c.", "Up to 11 eV, the mean ε₂, smoothed by 0.1 eV, has peaks of 1.7 at 5.7 eV, 5.4 at 8.5 eV and 5.8 at 9.7 eV.", "Spin–orbit coupling, which is left out, narrows the band gap by 0.06 eV, and may move the onsets by as much."]}, "run_times": {"this_property": ["HSE06 single point with band energies (4 atoms, 108 k-points, bands at 3 k-points): 6 s on 16 vCPUs (AMD EPYC).", "r²SCAN+rVV10 single point with independent-particle optics (4 atoms, 150 k-points, 75-point k-mesh for the optics, 39 bands, k·p interpolation between the k-points): 15 s on 4 vCPUs (Intel Xeon).", "r²SCAN+rVV10 single point with independent-particle optics (4 atoms, 150 k-points, 1 k-point for the optics, 10 empty bands): 8 s on 4 vCPUs (Intel Xeon).", "Together these used 3.1 vCPU-minutes."]}}